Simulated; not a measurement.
{"formula": "YBr2Cl", "space_group": "C2/m", "property": "effective masses", "method": {"name": "r²SCAN+rVV10 without spin–orbit coupling or phonons, as the bare bands' conductivity masses, averaged over each edge's carriers at 300 K", "program": "The DFT code and BoltzTraP2 26.3.1", "known_error": "In our tests against HSE06 with spin–orbit coupling, r²SCAN's mean masses were 8% off for the electrons of 12 semiconductors and 13% off for the holes of nine, which were mostly too light."}, "notes": ["The layers lie in the ab plane.", "A carrier's mass is the harmonic mean over directions.", "The distance to the next band is the least at one k-point, among the states within 0.1 eV of the edge.", "Coordinates of k are in the reciprocal axes of the conventional cell.", "The remaining notes are on the crystal's structure and ground state.", "The gap of a halide in r²SCAN+rVV10 is typically 25 to 35% too narrow, by our tests."], "structure": {"cell": {"a": 7.109, "b": 11.927, "c": 6.703, "beta": 110.08}, "sites": [["Y", "4g", 0, 0.165, 0], ["Br", "8j", 0.2443, 0.1717, 0.7505], ["Cl", "4i", 0.209, 0, 0.237]], "relaxed_in": "r²SCAN+rVV10", "starting_structure": "a calculated one from the Open Quantum Materials Database"}, "values": {"electron_mass_mₑ": 1.5, "electron_masses_by_direction_mₑ": {"at 16° from a": 1.1, "along b": 1.6, "at 16° from the normal to the ab plane": 1.8}, "electron_mass_within_layers_mₑ": 1.4, "electron_density_of_states_mass_mₑ": 2.9, "effective_density_of_conduction_states_at_300_K_per_cm3": 1.2e+20, "conduction_bottom_at": "zone-boundary point k = (0.5, 0.5, −0.5)", "distance_to_the_next_conduction_band_eV": 0.04, "hole_mass_mₑ": 1.9, "hole_masses_by_direction_mₑ": {"along [101]": 0.84, "at 3° from [10−1]": 4.7, "along b": 5.0}, "hole_mass_within_layers_mₑ": 2.6, "hole_density_of_states_mass_mₑ": 2.4, "effective_density_of_valence_states_at_300_K_per_cm3": 9.1e+19, "valence_top_at": "zone-boundary point k = (0, 1, 0)", "distance_to_the_next_valence_band_eV": 0.17}, "ground_state": {"method": "r²SCAN+rVV10", "program": "dft", "energy_above_hull_meV_per_atom": 13, "magnetic_order": "none"}, "run_times": {"this_property": ["r²SCAN+rVV10 single point with band energies, 5 runs (8 atoms, 36 k-points): from 4 s (bands at 65 k-points) to 8 s (bands at 320 k-points) on 16 vCPUs, summing to 33 s.", "BoltzTraP2, band interpolation and Boltzmann transport (8 atoms, 7 bands, 577 irreducible k-points): 7 s on 4 vCPUs (AMD EPYC).", "Together these used 9.3 vCPU-minutes."]}}